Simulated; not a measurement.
{"formula": "Sc4PTe2Se", "space_group": "P2/m", "property": "optical response and colour of a metal", "method": {"name": "r²SCAN", "program": "dft", "known_error": "In our tests on 21 metals, its reflectance near 633 nm missed the measured one by 4 percentage points in the median, but by 19 to 28 in copper, TiN and AuAl₂, and in an earlier test by 38 in VN."}, "notes": ["The spectrum is that of independent particles, without local fields or spin–orbit coupling. The free electrons' damping isn't calculated, but taken as 0.1 eV. The transitions between bands are smeared by 0.1 eV, and their lifetimes, which would smooth peaks and dips, are left out.", "A reflectance is a flat surface's at normal incidence, and the colour is that of its mirror reflection in daylight. They and ε are means over polarisations. The film is free-standing and has that mean ε, and the sunlight is AM1.5G. The sphere is far smaller than the wavelength, and a value for a range is a mean over photon energy. The dip is the lowest clear local minimum from 390 to 750 nm, and its place is only rough.", "The lowest plasmon is taken as the first energy at which ε₁ rises through zero with an ε₂ under 2, or under 5 if that zero is sharp. The strongest peak of energy loss can lie far higher. Over 8 eV ε₁ often grazes zero, so the plasmon can be many eV wide, and another zero could have counted. Its energy hasn't been tested against measurement."], "structure": {"cell": {"a": 6.855, "b": 3.936, "c": 7.021, "beta": 108.84}, "sites": [["Sc", "2m", 0.2464, 0, 0.7897], ["Sc", "2n", 0.2211, 0.5, 0.206], ["P", "1a", 0, 0, 0], ["Te", "1f", 0, 0.5, 0.5], ["Te", "1g", 0.5, 0, 0.5], ["Se", "1e", 0.5, 0.5, 0]], "relaxed_in": "r²SCAN", "starting_structure": "a calculated one from the Alexandria database"}, "values": {"unscreened_plasma_energy_of_free_electrons_eV": 3.0, "least_unscreened_plasma_energy_over_polarisations_eV": 2.02, "polarisation_of_plasmon_and_onset": "in the direction in which the crystal conducts best", "lowest_plasmon_eV": 17.37, "interband_onset_eV": null, "reflectance_percent": {"450 nm": 26, "550 nm": 29, "633 nm": 34, "650 nm": 34}, "permittivity_at_633_nm": {"ε1": 2.7, "ε2": 8.4}, "dip_in_reflectance": {"wavelength_nm": 470, "reflectance_percent": 26}, "interband_ε2": {"0.5 eV": 34, "0.75 eV": 11, "1 eV": 7.9, "1.25 eV": 8.9, "1.5 eV": 12, "2 eV": 8.0, "3 eV": 5.8, "5 eV": 8.6}, "colour_CIELAB": {"L*": 61, "a*": 4, "b*": 5, "C*": 6}, "sunlight_absorbed_by_an_opaque_piece_percent": 59, "daylight_through_a_10_nm_film_percent": 51, "width_of_hyperbolic_range_eV": 0.53, "absorption_of_a_small_sphere_in_water_um2_per_um3": {"400 to 700 nm": 16, "700 to 1350 nm": 11}, "mean_interband_ε2_from_800_to_2500_nm": 12}, "ground_state": {"method": "r²SCAN", "program": "dft", "energy_above_hull_meV_per_atom": 26, "magnetic_order": "none"}, "notes_on_the_results": {"notes": ["The free electrons' plasma energy is 3.00 eV (3.4 along b, 3.3 along a and 2.0 perpendicular to the ab plane). The plasmon is given for light polarised in the direction in which the crystal conducts best. That polarisation's ε₁ first rises through zero at 1.43 eV, but with an ε₂ of 6.6 that is too damped to count as a plasmon. The lowest zero that is sharp, or has little loss, is the plasmon at 17.37 eV.", "Up to 8 eV, the mean ε₂ of the transitions between bands has local peaks of 12 at 1.6 eV and 11 at 3.9 eV. For light polarised in the direction in which the crystal conducts best, the ε₂ of the transitions between bands is already over 1 at 0.3 eV, the lowest energy that is looked at, so no onset is given. A clear window, in which it stays under 1 just above the plasmon, is looked for only where the plasmon lies under 5 eV.", "At 633 nm, by axis, ε is 1.8 + 8.4i at 32° from a, 2.1 + 6.5i along b and 4.2 + 10i at 51° from c. Depending on the polarisation, the reflectance runs from 30 to 41%, a contrast of 11 points.", "Between 0.5 and 5 eV, a small sphere of it in water absorbs with its most prominent peak at 2.24 eV, where its cross-section for each volume is 18 μm² per μm³ and ε is 2.4 + 5.5i for the polarisation that absorbs most. By 5 eV that cross-section has risen further, to 47. The sphere's plasmon needs ε₁ near −3.5 and a small ε₂.", "From 0.66 eV to 1.19 eV the crystal is hyperbolic: ε₁ is negative for one polarisation and positive for another, and in both larger in size than ε₂. The loss matters least at 0.76 eV, where ε is −32 + 16i along b and 9.4 + 4.2i perpendicular to the ab plane. Its lower end is set by the positive ε₁, and just beyond it ε is 5.0 + 5.2i perpendicular to the ab plane. Its upper end is set by the negative ε₁, and just beyond it ε is −5.4 + 5.6i along b."]}, "run_times": {"this_property": ["r²SCAN single point with independent-particle optics (8 atoms, 336 k-points, 168-point k-mesh for the optics, 120 bands, k·p interpolation between the k-points): 2.9 min on 4 vCPUs (AMD EPYC)."]}}